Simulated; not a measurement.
{"formula": "C12H13N3O5", "space_group": "P-1", "property": "Bader charges", "method": {"name": "r²SCAN+rVV10, with Bader's analysis of the density", "program": "our DFT code", "known_error": "In our tests on over 100 crystals, our DFT code's and VASP's mean charges of an element differed by 0.01 e in the median, and by about 0.3 e at most, in perchlorates, where our DFT code's match a calculation with all the electrons."}, "notes": ["Sites are numbered by element in the order of the structure's list, and are given only where an element's atoms differ by 0.05 e or more.", "A Bader charge is not an oxidation state: in a salt it's usually smaller, and in an alloy it also counts how the atoms share the space.", "Our own script averages the atoms' charges, and gives any maximum of the density on a bond between two like atoms of a non-metal or metalloid to those atoms.", "The remaining notes are on the crystal's structure and ground state.", "In a crystal of molecules, the gap in r²SCAN+rVV10 was typically 35 to 45% narrower than by G₀W₀ in our tests."], "values": {"mean_charges_e": {"C": 0.21, "H": 0.2, "O": -0.84, "N": -0.29}, "charges_of_unlike_sites_e": {"C1": -0.02, "C2": 0.48, "C3": 0.02, "C4": 0.0, "C5": 0.0, "C6": -0.02, "C7": 0.49, "C8": 0.0, "C9": -0.03, "C10": -0.02, "C11": -0.04, "C12": 1.64, "H1": 0.08, "H2": 0.12, "H3": 0.06, "H4": 0.07, "H5": 0.09, "H6": 0.58, "H7": 0.07, "H8": 0.09, "H9": 0.08, "H10": 0.06, "H11": 0.57, "H12": 0.66, "H13": 0.07, "O1": -0.6, "O2": -1.25, "O3": -0.53, "O4": -1.24, "O5": -0.61, "N1": -0.88, "N2": -0.87, "N3": 0.88}, "mean_basin_volumes_Å3": {"C": 9.6, "H": 4.9, "O": 15.8, "N": 10.0}}, "structure": {"cell": {"a": 7.342, "b": 8.529, "c": 10.464, "alpha": 72.35, "beta": 69.73, "gamma": 75.59}, "sites": [["C", "2i", 0.0072, 0.237, 0.1564], ["C", "2i", 0.0306, 0.2618, 0.5025], ["C", "2i", 0.0365, 0.3082, 0.3602], ["C", "2i", 0.0758, 0.7463, 0.705], ["C", "2i", 0.0927, 0.841, 0.3718], ["C", "2i", 0.0919, 0.8221, 0.9053], ["C", "2i", 0.1825, 0.411, 0.2916], ["C", "2i", 0.2513, 0.5014, 0.1433], ["C", "2i", 0.2625, 0.7917, 0.63], ["C", "2i", 0.2761, 0.8683, 0.8301], ["C", "2i", 0.3603, 0.8537, 0.6913], ["C", "2i", 0.3755, 0.9291, 0.9019], ["H", "2i", 0.0255, 0.8834, 0.2867], ["H", "2i", 0.025, 0.8347, 1.0122], ["H", "2i", 0.1159, 0.949, 0.3956], ["H", "2i", 0.1334, 0.5315, 0.095], ["H", "2i", 0.1528, 0.2655, 0.0962], ["H", "2i", 0.1979, 0.3227, 0.6074], ["H", "2i", 0.2383, 0.7699, 0.3345], ["H", "2i", 0.3, 0.6156, 0.135], ["H", "2i", 0.3333, 0.7751, 0.5243], ["H", "2i", 0.3748, 0.4249, 0.0839], ["H", "2i", 0.3693, 0.4843, 0.3764], ["H", "2i", 0.3992, 0.9859, 0.1146], ["H", "2i", 0.5034, 0.8898, 0.6325], ["O", "2i", 0.2005, 0.2894, 0.7699], ["O", "2i", 0.3039, 0.9302, 0.0272], ["O", "2i", 0.3853, 0.3562, 0.8618], ["O", "2i", 0.4555, 0.0215, 0.1757], ["O", "2i", 0.4535, 0.4064, 0.6349], ["N", "2i", 0.1662, 0.3315, 0.5146], ["N", "2i", 0.2561, 0.4224, 0.3885], ["N", "2i", 0.347, 0.3507, 0.7578]], "relaxed_in": "r²SCAN+rVV10", "starting_structure": "a measured one from the Crystallography Open Database"}, "ground_state": {"method": "r²SCAN+rVV10", "program": "our DFT code", "energy_above_hull_meV_per_atom": 301, "magnetic_order": "none"}, "notes_on_the_results": {"notes": ["The remaining notes are on the crystal's structure and ground state.", "Its volume ends 7% smaller than in the measured structure from which it began. The calculation leaves out thermal and zero-point expansion."]}, "run_times": {"this_property": ["Our DFT code, r²SCAN+rVV10 single point with Bader charges (66 atoms, 75 k-points): 40 s on 16 vCPUs (AMD EPYC)."]}}